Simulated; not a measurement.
{"step": "SiH4* → SiH3* + H*", "covered_by": "CH3CH(CH3)O*, 6 in the cell, or 4.4 a nm²", "face": "C54-TiSi₂(111)", "about": "Part of a network of reactions for the thermal atomic layer deposition of TiSi2 on itself. The slab was cut from the crystal at rev-vdW-DF2's lattice (a = 4.805, b = 8.267, c = 8.541 Å), and is 6.9 Å thick, with its lowest 42% of atoms held and Si outermost. In rev-vdW-DF2 it had the lowest surface energy of 26 endings of 9 low-index faces that aren't polar, each in its smallest cell, at chemical potentials midway between those of the film's equilibria with its two neighbouring solids. In rev-vdW-DF2's tests of this slab with Cl, CO and an adatom, a finer k-mesh than the energies' moved an energy of adsorption by up to 0.01 eV (1.1%), a wider cell (where the site was the same) by 0.006 eV (0.5%), and more held layers by 0.04 eV (3.5%), where the percentages are of those energies' mean size. The film is taken to be this form of the crystal, though it may grow in another, or be amorphous.", "method": "Plane-wave PAW DFT in our DFT code. rev-vdW-DF2 made the structures and vibrations, from starts that learned potentials proposed, and r²SCAN+rVV10, optB88-vdW and RPBE are single points on those structures. optB88-vdW is close kin to rev-vdW-DF2, so their agreement shows little. RPBE has no dispersion, so it binds large fragments too weakly, to the slab and to each other. A star marks what is adsorbed. Energies are electronic, with no zero-point energy unless they say so. PET-MAD ran with D3 dispersion. The slab is Ti24Si48, with its lowest 30 atoms held, in a cell of 1.36 nm² by 25 Å, with a dipole correction. Its k-mesh is 2×2 shifted for structures and 3×3 for energies, which are extrapolated from a Gaussian smearing of 0.2 eV. Each energy had a search for lower electronic states. rev-vdW-DF2's also tested for a magnet, and the other methods have spin only where it found one. In a bond or a structure the slab's atoms are marked (s) and the layer's (l), and z is from the slab's highest atom under the layer alone. Atoms count as bonded within 1.22 times the sum of their covalent radii plus 0.1 Å, and hollows of different stacking aren't told apart. Wavenumbers are with the slab held still, so by the reduced mass the stretch of a bond to one of its atoms is too low, by up to about half where that atom is much the lighter. The layer is held still too, so the stretch of a heavy atom's bond to one of its light atoms can be several times too low. The layer's copies are spectators, and whatever the equation names is added to them. Every structure has that same count, which stay whole on the slab but are arranged anew, and its energy is taken against the layer alone, as its own search arranged it, which needn't be the lowest way. What is added can squeeze the spectators into the rest of a small cell, which can cost more than on a wide face at this coverage. Only a metal atom that is added, bare or in a complex, may bond to spectators, and not if one of its ligands is their like. Any other bond to one counts as another species, and so as another step. Whether such a layer would form, or last at a process's temperature, isn't tested here. Each reactant and product is at its lowest found, in a cell of its own with the whole layer. But SiH4* was sought by landing the free molecule, so a lower form may lie behind a barrier. A path may pass through such a form, and the values still count from the given one.", "the_layer_alone_in_rev-vdW-DF2": {"copies_by_their_bonds": {"O to 1 Si": 3, "O to 1 Si and 1 Ti": 3}, "it_rebuilds_the_face": "It moves atoms of the slab by up to about 1.1 Å."}, "search": "The learned potential PET-MAD began 18 scans and 40 guesses with the bonds half made, tried tops in 64 further arrangements of the spectators, and refined the lowest. DFT tried 3 of its lowest paths, and a lower one may exist. Moves between sites, of the spectators too, are taken to be faster than the step.", "known_errors": ["Against 15 barriers of small molecules on Ru, Rh, Ir and NiAl, derived from measurements (three are those of functionals that match molecular beams, one of them RPBE), the mean absolute error was 0.41 eV (46% of the mean size) in rev-vdW-DF2, 0.50 (55%) in r²SCAN+rVV10, 0.35 (39%) in optB88-vdW and 0.16 (18%) in RPBE. On average rev-vdW-DF2 put the 7 from the gas 0.56 eV (77%) too low, the 5 splittings on the surface 0.29 eV (31%) too low and the 3 recombinations 0.28 eV (22%) too high. In rev-vdW-DF2, 29 differences between them of over 0.2 eV (0.87 on average) were 58% off, and 86% had the right sign. So rev-vdW-DF2 missed our pass mark (0.2 eV and 25%, with differences under 50% off and 85% right in sign). RPBE met it. Trends between faces are barely tested. No measured case had a halogen, a precursor or a large ligand, or was on Mo or a silicide.", "That check is of clean faces. Among spectators only two values were checked, water's binding among O on Ru and CO's barrier to burning among O on Rh (with 0.44 of a layer, against the measured 0.5), and the mean absolute error was 0.18 eV (20% of the mean size) in rev-vdW-DF2, 0.33 (37%) in r²SCAN+rVV10, 0.18 (21%) in optB88-vdW and 0.27 (30%) in RPBE. These are too few for a pass.", "A lower arrangement may exist. A fragment that is no step's reactant has seldom had such a start.", "Of 161 random states and tops on covered faces, a search twice as long from another seed found one lower by over 0.1 eV for 29 (18%), by 1.12 eV at most, and only a higher one for 25. It found one for 1 of the 2 that had none.", "In 14 random cases with no spin in the narrower cells, VASP's r²SCAN+rVV10 gave the saddles' heights over their two ends within 0.008 eV of this program's on average (1.0% of their mean size), and 0.04 eV at worst."], "outcome": "The top is a saddle that was converged on DFT's forces, with a negative curvature along its mode. DFT relaxations from its two sides gave the structures before and after it. Those could stop at 0.05 eV/Å, so either may be a shelf and no true minimum.", "top_above_the_reactants_eV": {"covered": {"r²SCAN+rVV10": 0.7, "optB88-vdW": 0.89, "RPBE": 1.51}}, "top_above_the_free_molecule_eV": {"covered": {"r²SCAN+rVV10": 0.56, "RPBE": 1.59, "signs": "agree"}, "clean": {"r²SCAN+rVV10": -0.36, "optB88-vdW": -0.3, "RPBE": 0.18}}, "top_above_the_products_eV": {"covered": {"r²SCAN+rVV10": 0.74, "optB88-vdW": 0.7, "RPBE": 0.64}, "clean": {"r²SCAN+rVV10": 0.37, "optB88-vdW": 0.3, "RPBE": 0.28}}, "reaction_energy_eV": {"covered": {"rev-vdW-DF2": 0.03, "r²SCAN+rVV10": -0.04, "optB88-vdW": 0.19, "RPBE": 0.87, "range": "0.91 eV, 322% of their mean size (0.23 eV without RPBE)", "signs": "differ"}, "clean": {"rev-vdW-DF2": -0.47, "optB88-vdW": -0.35, "RPBE": -0.2}}, "rise_of_the_top_from_the_clean_face_eV": {"r²SCAN+rVV10": 0.92, "optB88-vdW": 0.96, "RPBE": 1.41, "signs": "agree"}, "entrance": {"about": "A rough estimate of what it costs to get through the layer. PET-MAD pressed the molecule through the layer onto the slab and lifted it off in several ways, and DFT relaxed only the highest point of the lowest one or two, with the height of its centre held and springs that keep its bonds from stretching far, which can raise it. A point whose layer then moved by over 0.8 Å is passed over, so the easiest way in may be lower. It lay 3.7 Å from the slab. That is no saddle, it includes any rearranging of the layer, and the factor has no entropy. The layer moved by up to 0.4 Å in that relaxation, so a point further in may lie higher.", "above_the_free_molecule_eV": {"rev-vdW-DF2": 0.42, "r²SCAN+rVV10": 0.34, "optB88-vdW": 0.32, "RPBE": 1.08, "range": "0.76 eV, 141% of their mean size (0.10 eV without RPBE)", "signs": "agree"}, "°C": [200, 300, 400], "log10_Boltzmann_factor": {"rev-vdW-DF2": [-4.5, -3.7, -3.1], "r²SCAN+rVV10": [-3.7, -3.0, -2.6], "optB88-vdW": [-3.4, -2.8, -2.4], "RPBE": [-11.5, -9.5, -8.1], "range": [8.1, 6.7, 5.7], "range_without_RPBE": [1.1, 0.9, 0.7]}}, "rates": {"about": "By transition-state theory, at kT/h over the highest in free energy of the top and the two sides, with no tunnelling, diffusion or count of equivalent paths. Where two fragments meet, a constant is per site, and is to be multiplied by both coverages. The adsorbate's atoms vibrate harmonically on a rigid slab, with imaginary modes and those under 50 cm⁻¹ raised to that, which understates the entropy of what is loosely bound. They leave out the layer's own vibrations and the entropy of its arrangements.", "°C": [200, 300, 400], "forward": {"rev-vdW-DF2_zero_point_change_to_the_top_eV": -0.08, "rev-vdW-DF2_prefactor_over_the_top_at_300_°C_per_s": "7.8e+09", "log10_rate_constant_per_s": {"rev-vdW-DF2": [3.4, 4.5, 5.2], "r²SCAN+rVV10": [3.3, 4.4, 5.2], "optB88-vdW": [1.4, 2.8, 3.8], "RPBE": [-5.4, -2.8, -0.9], "range": [8.8, 7.3, 6.1], "range_without_RPBE": [2.0, 1.7, 1.4]}}, "backward": {"rev-vdW-DF2_zero_point_change_to_the_top_eV": -0.1, "rev-vdW-DF2_prefactor_over_the_top_at_300_°C_per_s": "5.9e+12", "log10_rate_constant_per_s": {"rev-vdW-DF2": [6.7, 7.8, 8.6], "r²SCAN+rVV10": [5.9, 7.1, 8.0], "optB88-vdW": [6.3, 7.5, 8.3], "RPBE": [6.9, 8.0, 8.8], "range": [1.0, 0.9, 0.8], "range_without_RPBE": [0.8, 0.7, 0.6]}}, "from_the_gas": {"about": "Of an ideal gas that is trapped at every collision, and then either leaves or takes this step, on 15 sites a nm². It assumes a free way to where the path begins, which may be a ready hole in the layer, so the real chance may be orders of magnitude lower, as by the entrance's factor.", "collisions_per_site_and_s_at_10_Pa": [14000.0, 13000.0, 12000.0], "log10_chance_per_collision_if_the_way_in_is_free": {"rev-vdW-DF2": [-8.9, -7.9, -7.1], "r²SCAN+rVV10": [-9.0, -8.0, -7.2], "optB88-vdW": [-10.2, -9.0, -8.1], "RPBE": [-20.0, -17.1, -15.0], "range": [11.1, 9.2, 7.9], "range_without_RPBE": [1.3, 1.1, 1.0]}}}, "in_rev-vdW-DF2": {"apart": {"SiH4*": "it lies clear of the slab", "H*": "H to 1 Si and 1 Ti", "SiH3*": "Si to 1 Si and 1 Ti; H to 1 Ti"}, "along_the_path": {"before": {"eV_against_the_top_on_the_structures_mesh": -0.43, "parting_Si1–H2_Å": 1.51, "bonded": "Si to 2 Si and 2 Ti; H to 1 Ti (×2)"}, "top": {"eV_against_the_top_on_the_structures_mesh": 0.0, "parting_Si1–H2_Å": 2.34, "bonded": "Si to 2 Si and 2 Ti; H to 1 Si; H to 1 Ti (×2)"}, "after": {"eV_against_the_top_on_the_structures_mesh": -0.38, "parting_Si1–H2_Å": 3.66, "bonded": "Si to 2 Si and 2 Ti; H to 1 Si and 1 Ti; H to 1 Ti (×2)"}}, "at_the_top": {"bonds_to_the_slab_Å": {"Si1–Si(s)": [2.43, 2.44], "Si1–Ti(s)": [2.49, 2.65], "H2–Si(s)": [1.58], "H3–Ti(s)": [1.89], "H5–Ti(s)": [1.8]}, "own_bonds_Å": {"Si1–H3": 1.63, "Si1–H4": 1.5, "Si1–H5": 1.78}, "bader_charge_e": -1.07, "bader_charges_e": {"Si1": 1.2, "H2": -0.57, "H3": -0.6, "H4": -0.62, "H5": -0.48}, "work_function_eV": {"the_layer_alone": 3.34, "with_it": 3.24}, "wavenumbers_cm-1": "494i 196 240 318 508 558 568 620 651 769 1296 1402 1575 1685 2118", "to_the_nearest_spectators_Å": ["H2–H(l) 1.91", "H5–H(l) 1.96", "H3–O(l) 2.44"], "structure_Å": "Si1 0.00 0.00 0.00; H2 0.69 -2.23 -0.06; H3 1.53 0.27 -0.49; H4 0.27 -0.09 1.47; H5 -1.69 -0.55 0.11; Ti(s) 1.15 0.52 -2.33; Ti(s) -1.84 -0.26 -1.66; Si(s) 0.10 -1.92 -1.50; Si(s) -0.68 2.26 -0.60; H(l) 0.91 -3.45 1.39; H(l) -2.83 -0.12 1.64; O(l) 3.34 -1.15 0.32"}}, "notes": ["The clean face's top is no saddle.", "The two faces' tops are bound in unlike ways, so their difference includes a change of path.", "Where a top lies below the reactants or the products, the barrier is only the rise to the higher of those."], "doubts": ["Some of these results are doubtful; see the notes after them."], "notes_on_the_results": {"doubts": ["SiH4*, with the layer, moves an atom of the slab by about 1.12 Å, so it doesn't simply lie on the face as that was cut.", "In rev-vdW-DF2 2 of 7 starts of SiH4* didn't stay as they were. The lowest of those became SiH3* + H*, 0.14 eV above the given state, which may be short-lived.", "On PET-MAD 9 of 56 starts of SiH4* broke up, so it may split where it reaches the slab, as most of those starts put it in a ready hole in the layer. Its state is only the lowest that stayed whole.", "SiH4* on the clean face has a pose 0.14 eV lower in rev-vdW-DF2 that counts as broken, though its Si–H distance is only 1.97 Å, so its energy depends on where a bond is taken to end.", "In rev-vdW-DF2 4 of 6 starts of SiH4* on the clean face didn't stay as they were. The lowest of those became SiH3* + H*, 0.14 eV below the given state, which may be short-lived.", "H*, with the layer, moves an atom of the slab by about 1.46 Å, so it doesn't simply lie on the face as that was cut.", "SiH3*, with the layer, moves an atom of the slab by about 1.16 Å, so it doesn't simply lie on the face as that was cut.", "In rev-vdW-DF2 1 of 5 starts of SiH3* didn't stay as they were. The lowest of those became SiH2* + H*, 0.58 eV below the given state, which may be short-lived.", "The top, with the layer, moves an atom of the slab by about 1.22 Å, so it doesn't simply lie on the face as that was cut."]}, "run_times": ["a search for a fragment's layers with the learned potential PET-MAD (204 atoms): 7,792 s on 16 vCPUs (AMD EPYC).", "anneals by molecular dynamics, and relaxations with a learned potential, and not DFT (138 atoms): 134 s on one shared H100.", "relaxations with a learned potential, and not DFT (138 atoms): 3 s on one shared H100.", "rev-vdW-DF2 relaxation of a slab in our DFT code, 5 runs (138 atoms): 222 to 337 s each on 16 vCPUs (AMD EPYC).", "rev-vdW-DF2 single point on a slab in our DFT code, with a search for lower electronic states, 3 runs (138 to 143 atoms): 53 to 401 s each on 16 vCPUs (AMD EPYC).", "a search for a fragment's poses with the learned potential PET-MAD (77 atoms): 201 s on 16 vCPUs (AMD EPYC).", "a search for a step's saddles with the learned potential PET-MAD, 2 runs (77 to 143 atoms): 1,194 to 2,219 s each on 16 vCPUs (AMD EPYC, Intel Xeon).", "a search for a fragment's poses among spectators with the learned potential PET-MAD (143 atoms): 2,107 s on 16 vCPUs (Intel Xeon).", "rev-vdW-DF2 search for a saddle and its ends in our DFT code, with the learned potential PET-MAD choosing the steps (143 atoms): 958 s on 16 vCPUs (Intel Xeon).", "r²SCAN+rVV10 single point on a slab in our DFT code, with a search for lower electronic states, 2 runs (138 to 143 atoms): 142 to 217 s each on 16 vCPUs (AMD EPYC).", "optB88-vdW single point on a slab in our DFT code, with a search for lower electronic states, 2 runs (138 to 143 atoms): 54 to 77 s each on 16 vCPUs (AMD EPYC).", "RPBE single point on a slab in our DFT code, with a search for lower electronic states, 2 runs (138 to 143 atoms): 45 to 62 s each on 16 vCPUs (AMD EPYC).", "rev-vdW-DF2 force constants of an adsorbate by finite differences in our DFT code (143 atoms): 500 s on 16 vCPUs (AMD EPYC)."]}